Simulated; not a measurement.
{"formula": "Sr4Mg3Ir2", "space_group": "C2/m", "property": "orbital make-up of the electronic states", "method": {"name": "r²SCAN, with Löwdin's projections of the states", "program": "our DFT code", "known_error": "In our tests on 61 crystals, our DFT code and VASP agreed within 0.05 eV on a centre and 1 point on a share nine times in ten, but another choice of orbitals often changes a share by 10 to 60% of itself, and typically moves a centre by 0.1 eV, or by 0.3 for an early metal's d and 0.7 for a metal's p."}, "notes": ["Our DFT code projects the states on free atoms' orbitals, made orthogonal by Löwdin's method, and our own script averages over energy, so counts and shares are approximate.", "A shell's centre is the mean energy of the middle 80% of its filled states, over all its element's atoms, and its marks are the means around their 10% and 90% points. Its count includes its share of the bonds, so a formally empty shell has one too.", "Energies are from the Fermi level, and states are counted down to −12 eV. A shell may have gaps between its marks, so its centre is a mean and needn't be a level. Weight in a distant band can pull a mark far out, and the centre too.", "Densities of states are of both spins, and are converged to about 5%, except beside narrow peaks and in dips. Those at the Fermi level are averaged over about 0.1 eV, so beside a steep edge they take in its tail.", "The rest of the states lies in shells that aren't named, such as most elements' outer s, or in no orbital, as between the atoms. Most metals' empty p shells aren't projected on, so their neighbours' counts and shares take in part of that weight.", "The empty d shell of Sr is projected on for the shares, and not for the counts.", "The d shell of Sr is wide enough to take in part of the neighbours' states, so its weight at the Fermi level can be too high.", "These states are calculated without spin–orbit coupling, which would split Ir 5d."], "values": {"filled_shells": {"Ir 5d": {"electrons_per_atom": 8.9, "centre_eV": -1.82, "lower_mark_eV": -2.7, "upper_mark_eV": -1.0}}, "states_at_the_fermi_level_per_eV_per_atom": 0.55, "mean_states_per_eV_per_atom_in_ranges_from_the_fermi_level": {"−1.5 to 0 eV": 0.74, "−0.3 to 0 eV": 0.61, "0 to 0.3 eV": 0.46, "0 to 1.5 eV": 0.61}, "shares_at_the_fermi_level_percent": {"Sr 4d": 49, "Ir 5d": 14, "the rest": 37}, "states_at_the_fermi_level_per_eV_per_atom_of_its_element": {"Sr 4d": 0.6, "Ir 5d": 0.34}}, "structure": {"cell": {"a": 16.94, "b": 4.278, "c": 7.953, "beta": 109.77}, "sites": [["Sr", "4i", 0.2274, 0, 0.1717], ["Sr", "4i", 0.4241, 0, 0.6524], ["Mg", "2a", 0, 0, 0], ["Mg", "4i", 0.0944, 0, 0.7479], ["Ir", "4i", 0.4037, 0, 0.0512]], "relaxed_in": "r²SCAN", "starting_structure": "a calculated one from the Alexandria database"}, "ground_state": {"method": "r²SCAN", "program": "our DFT code", "energy_above_hull_meV_per_atom": 58, "magnetic_order": "none"}, "notes_on_the_results": {"notes": ["Within 1.5 eV of the Fermi level the density of states, per eV and atom and averaged over about 0.1 eV, is highest (1.32) at −1.30 eV. It stays above half of that from −2.28 to −1.02 eV, which reaches beyond those 1.5 eV. Within 1.5 eV of the Fermi level it is lowest (0.41) at −0.80 eV."]}, "run_times": {"this_property": ["Our DFT code, r²SCAN single point with density of states, 2 runs (9 atoms, 405 k-points, 2,304-point k-mesh for the density of states): 56 to 66 s each on 16 vCPUs (AMD EPYC).", "Of these, the runs added for the analysis of the shells (methods run: r²SCAN) used 15 vCPU-minutes.", "Of these, the runs added for the analysis of the Fermi level (methods run: r²SCAN) used 18 vCPU-minutes.", "A calculation may also rest on runs that weren't added for it."]}}